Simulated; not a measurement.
{"formula": "RbSnSbSe3", "space_group": "P2_1/m", "property": "relaxed structure and formation energy", "method": {"name": "r²SCAN+rVV10", "program": "dft"}, "notes": ["A learned potential took the relaxation's first steps, and DFT finished it. No distortion of lower symmetry was looked for, except any that an order of spins or orbitals brings, so the crystal may be unstable against one.", "The values with spin–orbit coupling rest on a further run, with no atom moved. All the others leave it out.", "The hull is built from a list of measured and predicted phases of these elements, in the same method. Most of those were relaxed by a learned potential and then loosely by DFT, which in a few left the potential's cell as it was.", "A label such as Se1 counts that element's sites, in the structure's order.", "Our list of phases has no other structure of this formula, so none was compared.", "Without spin–orbit coupling, a narrow gap in r²SCAN+rVV10 of a compound of Sb, Te, Hg or Tl can be too wide as well as too narrow."], "structure": {"cell": {"a": 8.758, "b": 4.136, "c": 11.344, "beta": 110}, "sites": [["Rb", "2e", 0.2211, 0.25, 0.2623], ["Sn", "2e", 0.1434, 0.25, 0.5553], ["Sb", "2e", 0.629, 0.25, 0.1502], ["Se", "2e", 0.1248, 0.25, 0.7855], ["Se", "2e", 0.616, 0.25, 0.9073], ["Se", "2e", 0.6416, 0.25, 0.4217]], "relaxed_in": "r²SCAN+rVV10", "before_relaxation": {"source": "a calculated one from the Alexandria database", "space_group": "P2_1/m", "cell": {"a": 8.905, "b": 4.202, "c": 11.698, "beta": 110.02}, "sites": [["Rb", "2e", 0.2197, 0.25, 0.26], ["Sn", "2e", 0.145, 0.25, 0.5623], ["Sb", "2e", 0.6294, 0.25, 0.1485], ["Se", "2e", 0.1236, 0.25, 0.7869], ["Se", "2e", 0.6089, 0.25, 0.9044], ["Se", "2e", 0.6401, 0.25, 0.408]]}}, "values": {"formation_energy_eV_per_atom": -0.656, "energy_above_hull_meV_per_atom": 49, "cohesive_energy_eV_per_atom": 3.19, "band_gap_eV": 0.88, "gap_is_direct": false, "least_direct_gap_eV": 0.95, "density_g_per_cm3": 4.84, "volume_Å3_per_atom": 32.18, "magnetic_order": "none", "formation_energy_with_spin_orbit_eV_per_atom": -0.649, "band_gap_with_spin_orbit_eV": 0.82, "least_direct_gap_with_spin_orbit_eV": 0.89, "dimensions_of_bonding": 3, "is_polar": false, "nearest_neighbours_Å": {"Sn–Se": 2.67, "Sb–Se": 2.72, "Rb–Se": 3.45}, "neighbours": {"Rb": "7 Se at 3.45 to 3.95 Å and 1 Sn at 3.61 Å", "Sn": "3 Se (1 at 2.67 and 2 at 2.75 Å) and 2 Sn at 3.16 Å [SnSe₃, with angles of 98 and 100°]", "Sb": "6 Se at 2.72 to 3.04 Å [SbSe₆ octahedron, uneven bonds]", "Se1": "1 Sn at 2.67 Å, 2 Sb at 2.90 Å and 2 Rb at 3.55 Å", "Se2": "3 Sb (1 at 2.72 and 2 at 2.89 Å) and 2 Rb at 3.45 Å", "Se3": "2 Sn at 2.75 Å (98° apart), 1 Sb at 3.04 Å and 3 Rb (1 at 3.50 and 2 at 3.95 Å)"}, "shortest_distances_of_other_pairs_Å": {"Sn–Sb": 3.85, "Sb–Sb": 3.97}, "lowest_mixture_of_other_formulas": [{"formula": "RbSbSe2", "space_group": "P-1", "share_of_atoms": 0.667, "formation_energy_eV_per_atom": -0.819, "structure_is_from": "the Materials Project"}, {"formula": "SnSe", "space_group": "Pnma", "share_of_atoms": 0.333, "formation_energy_eV_per_atom": -0.478, "structure_is_from": "the Materials Project"}], "energy_above_that_mixture_meV_per_atom": 49}, "notes_on_the_results": {"notes": ["Through its 3 Se, Sn shares edges with 2 Sb, and corners with 2 Sn (Sn–Se–Sn 98°). Through its 6 Se, Sb shares edges with 2 Sn and 4 Sb. That count leaves out Rb.", "The formation energy is relative to bcc Rb, grey Sn, rhombohedral Sb and trigonal Se.", "No moments survive from a start with parallel spins.", "The band gap is indirect, from a point near k = (0, 0.07, 0.01) to a point near k = (0.3, 0, −0.51). The least direct gap lies at a point near k = (0.04, 0, −0.24). Here k is in the reciprocal axes of the conventional cell."], "on_the_method": {"known_error": "On compounds with a large volume per atom in our tests, it missed measured formation enthalpies by 0.06 eV per atom and volumes by 1.7% on average. Its competing phases and elements may have used any of our builds. Put on one zero, their energies agreed within 0.13 meV per atom in nine of ten, but about one magnetic run in fifty ended in another state."}}, "run_times": {"relaxation_and_ground_state": ["The learned potential PET-MAD, first guess at the structure, which DFT may not use (12 atoms): 8 s on 4 vCPUs (AMD EPYC).", "r²SCAN+rVV10 single point, 2 runs (12 atoms): 14 s (36 k-points) and 24 s (30 k-points, spin-polarised) on 4 vCPUs (Intel Xeon).", "r²SCAN+rVV10 single point (12 atoms, 120 k-points): 7 s on 16 vCPUs (Intel Xeon).", "r²SCAN+rVV10 relaxation (12 atoms, 30 k-points, 8 steps): 17 s on 16 vCPUs (Intel Xeon).", "r²SCAN+rVV10 single point with band energies, 4 runs (12 atoms, 60 k-points): from 7 s (bands at 15 k-points) to 19 s (bands at 74 k-points) on 16 vCPUs (Intel Xeon), summing to 54 s.", "r²SCAN+rVV10+SOC single point with band energies (12 atoms, 36 k-points, bands at 17 k-points): 31 s on 16 vCPUs (Intel Xeon).", "Together these used 32 vCPU-minutes."]}}